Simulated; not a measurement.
{"material": "amorphous Mg₅₀Si₅₀ oxide", "family": "silicate glasses and oxynitrides", "design": {"base": "Si", "second": "Mg", "second_percent": 50, "third": null, "third_percent": 0, "fourth": null, "fourth_percent": 0, "nitrogen": 0}, "nominal_atomic_percent": {"Mg": 20.0, "O": 60.0, "Si": 20.0}, "method": "One cell of this glass, which learned potentials quenched from the melt and DFT then relaxed. One cell's values scatter about the glass's. Springs kept the hot anions from pairing. So fast a quench leaves more disorder than a real glass has, and the composition may really crystallise or unmix. VASP then calculated the cells in r²SCAN+rVV10 at one k-point, without spin. A cell counts as relaxed if no force is over 0.15 eV/Å. A learned potential proposes how the ions follow a strain or a field, and directions in which it slides are pinned. That can leave one cell's modulus a fifth too high. The moduli are Voigt's averages, an upper bound. Neighbours are counted within 1.32 times the cation's usual distance to its three nearest anions, and their means are over the cations. The mean bond length averages each kind of bond's median. The formation energy is from the elements' crystals and molecules, whose runs had their own cutoff and k-meshes, with no correction. The electrons' responses are plain r²SCAN's. The spectrum is of independent electrons on a finer mesh, with the empty bands raised by HSE06's shift. Tauc's line is fitted where α is 30,000 to 200,000 per cm, and no gap is given where it ends well below the cells' lowest transitions. The index is at 633 nm, from ε∞ in a finite field, with that spectrum's dispersion.", "check_against_measurements": {"summary": "Against measurements on dense films and bulk glasses of oxides and oxynitrides, this method's mean error, and its root-mean-square error in a change, were: density 1% low and 5% (45 cases); Young's modulus 18% low and 21% (29 cases); index 1% high and 3% (34 cases); dielectric constant κ 3% low and 37% (76 cases); Tauc gap 13% low and 23% (31 cases, and 1 with no value). Over amorphous materials of all sorts, they were 1% high and 2% for 50 bond lengths, and 1% high and 13% for 53 coordination numbers. No formation energy or thermal conductivity was compared.", "properties": {"density": {"bar": "met", "least_change_taken_as_resolved": "12%"}, "Young's modulus": {"bar": "missed, with an error in a change of 21% (23% among films), against a bar of 11% and 64% for predicting no change", "least_change_taken_as_resolved": "26%"}, "refractive index": {"bar": "missed, with an error in a change of 4.1% among films, against a bar of 3.5% and 19% for predicting no change", "least_change_taken_as_resolved": "7%"}, "dielectric constant κ": {"bar": "missed, with an error in a change of 37% (45% among films), against a bar of 15% and 90% for predicting no change", "least_change_taken_as_resolved": "57%"}, "Tauc gap": {"bar": "missed, with an error in a change of 23%, against a bar of 9% and 39% for predicting no change", "least_change_taken_as_resolved": "26%"}, "mean bond length": {"bar": "missed, with an error in a change of 2.7% among films, against a bar of 2% and 22% for predicting no change", "least_change_taken_as_resolved": "4%"}, "mean coordination number": {"bar": "missed, with an error in a change of 13% (15% among films), against a bar of 10% and 69% for predicting no change", "least_change_taken_as_resolved": "17%"}}}, "atoms_in_the_cell": {"Mg": 20, "O": 60, "Si": 20}, "density_g_per_cm3": 2.805, "youngs_modulus_gpa": 96.85, "mean_coordination": 4.375, "mean_bond_length_angstrom": 1.847, "formation_energy_ev_per_atom": -2.976, "bulk_modulus_gpa": 77.688, "shear_modulus_gpa": 37.474, "failures": [], "structure_from_the_learned_potential": {"cubic_cell_side_angstrom": 10.615, "positions_angstrom": {"Mg": [[1.187, 2.4, 9.826], [2.878, 0.121, 0.511], [3.425, 8.666, 6.321], [5.171, 3.96, 3.98], [9.238, 6.937, 2.798], [2.914, 10.148, 3.348], [5.974, 10.455, 9.661], [10.478, 3.891, 5.404], [6.637, 3.236, 6.999], [10.312, 4.737, 8.5], [6.418, 1.493, 2.035], [0.894, 8.231, 4.815], [10.338, 3.281, 2.298], [8.056, 5.25, 0.528], [6.606, 6.787, 3.363], [3.817, 2.109, 8.784], [7.93, 1.54, 5.091], [8.972, 9.032, 7.484], [5.88, 6.588, 7.771], [0.886, 0.455, 6.084]], "O": [[10.451, 7.951, 8.497], [7.639, 3.564, 10.246], [8.222, 2.122, 6.973], [1.571, 0.437, 9.509], [8.769, 1.315, 9.548], [0.486, 1.609, 2.703], [6.91, 5.077, 6.701], [1.162, 2.357, 5.594], [2.393, 8.522, 8.88], [9.749, 8.771, 5.58], [8.314, 2.067, 1.662], [5.96, 2.411, 5.205], [8.395, 5.84, 4.59], [8.486, 8.375, 10.101], [5.285, 8.387, 6.798], [9.119, 4.937, 2.272], [6.133, 9.031, 0.502], [5.011, 6.189, 4.408], [0.775, 4.469, 3.651], [10.257, 3.099, 0.282], [6.101, 1.482, 0.077], [7.093, 9.771, 8.215], [7.964, 7.328, 6.982], [10.479, 2.784, 8.244], [5.002, 3.904, 0.246], [9.643, 5.143, 6.708], [4.838, 2.652, 2.466], [3.173, 8.396, 4.402], [5.071, 7.98, 2.663], [6.472, 6.688, 9.692], [2.028, 9.358, 1.666], [1.031, 10.212, 4.249], [4.012, 0.009, 9.205], [5.623, 2.841, 8.557], [10.127, 9.807, 2.014], [2.063, 4.555, 6.549], [3.185, 3.84, 4.37], [1.471, 5.963, 8.589], [4.256, 10.382, 1.794], [2.452, 10.316, 7.009], [0.401, 7.611, 3.032], [2.814, 6.218, 3.086], [7.998, 8.211, 3.674], [0.232, 7.73, 0.483], [3.709, 2.412, 6.533], [6.724, 4.62, 3.087], [2.684, 4.055, 1.785], [6.582, 10.357, 2.827], [9.098, 0.219, 4.122], [3.121, 2.054, 0.292], [9.444, 5.874, 9.861], [5.33, 0.41, 6.752], [9.982, 0.252, 7.373], [2.54, 3.609, 8.887], [7.354, 9.955, 5.645], [1.686, 7.661, 6.523], [4.084, 5.739, 7.886], [8.844, 3.224, 4.331], [7.552, 6.925, 1.452], [3.849, 0.697, 4.531]], "Si": [[4.708, 1.385, 5.622], [9.789, 7.438, 9.93], [9.371, 1.607, 8.015], [6.088, 2.976, 10.08], [5.532, 9.475, 2.041], [8.257, 5.907, 6.318], [1.38, 7.527, 8.074], [8.532, 9.315, 4.673], [7.082, 7.731, 0.092], [8.8, 2.376, 0.176], [3.912, 3.114, 1.233], [8.225, 4.508, 3.577], [2.5, 3.212, 5.754], [2.729, 4.968, 8.031], [6.252, 9.674, 6.857], [3.977, 7.182, 3.689], [2.289, 4.693, 3.219], [0.626, 8.628, 1.781], [2.552, 10.149, 8.606], [10.518, 0.25, 3.203]]}}, "structure_relaxed_by_dft": {"cubic_cell_side_angstrom": 10.593, "positions_angstrom": {"Mg": [[1.196, 2.391, 9.823], [2.888, 0.115, 0.502], [3.419, 8.647, 6.303], [5.164, 3.976, 3.989], [9.226, 6.917, 2.803], [2.909, 10.14, 3.332], [5.972, 10.444, 9.649], [10.454, 3.877, 5.43], [6.625, 3.23, 6.987], [10.288, 4.709, 8.51], [6.386, 1.499, 2.053], [0.905, 8.213, 4.798], [10.351, 3.299, 2.285], [8.049, 5.229, 0.542], [6.597, 6.763, 3.354], [3.803, 2.087, 8.736], [7.916, 1.537, 5.091], [8.962, 9.015, 7.466], [5.862, 6.574, 7.739], [0.87, 0.437, 6.062]], "O": [[10.43, 7.932, 8.467], [7.62, 3.557, 10.224], [8.202, 2.114, 6.967], [1.565, 0.432, 9.488], [8.748, 1.301, 9.536], [0.5, 1.614, 2.667], [6.891, 5.069, 6.676], [1.149, 2.331, 5.573], [2.395, 8.49, 8.856], [9.742, 8.759, 5.561], [8.28, 2.065, 1.671], [5.952, 2.403, 5.192], [8.397, 5.828, 4.586], [8.469, 8.363, 10.077], [5.275, 8.37, 6.772], [9.113, 4.921, 2.27], [6.135, 9.025, 0.51], [5.005, 6.173, 4.407], [0.761, 4.477, 3.675], [10.231, 3.1, 0.279], [6.071, 1.489, 0.092], [7.085, 9.755, 8.203], [7.944, 7.332, 6.958], [10.468, 2.768, 8.229], [4.977, 3.915, 0.251], [9.621, 5.136, 6.722], [4.813, 2.671, 2.473], [3.167, 8.389, 4.389], [5.067, 7.963, 2.655], [6.442, 6.685, 9.656], [2.036, 9.341, 1.656], [1.034, 10.191, 4.221], [4.008, 10.592, 9.186], [5.604, 2.835, 8.538], [10.106, 9.788, 1.994], [2.035, 4.53, 6.537], [3.178, 3.837, 4.364], [1.46, 5.939, 8.575], [4.263, 10.376, 1.795], [2.442, 10.289, 6.986], [0.406, 7.596, 3.02], [2.815, 6.211, 3.073], [7.98, 8.189, 3.666], [0.242, 7.712, 0.468], [3.701, 2.406, 6.52], [6.718, 4.614, 3.085], [2.64, 4.046, 1.78], [6.583, 10.34, 2.845], [9.092, 0.23, 4.112], [3.107, 2.046, 0.293], [9.416, 5.859, 9.843], [5.316, 0.411, 6.748], [9.96, 0.238, 7.359], [2.541, 3.591, 8.87], [7.344, 9.952, 5.632], [1.689, 7.628, 6.498], [4.066, 5.735, 7.845], [8.833, 3.208, 4.343], [7.54, 6.906, 1.445], [3.843, 0.692, 4.518]], "Si": [[4.7, 1.38, 5.61], [9.769, 7.423, 9.9], [9.354, 1.595, 8.005], [6.063, 2.981, 10.063], [5.536, 9.46, 2.044], [8.241, 5.903, 6.308], [1.377, 7.498, 8.051], [8.518, 9.303, 4.657], [7.065, 7.716, 0.086], [8.775, 2.364, 0.184], [3.884, 3.117, 1.233], [8.22, 4.488, 3.579], [2.485, 3.192, 5.734], [2.72, 4.951, 8.011], [6.244, 9.656, 6.843], [3.973, 7.173, 3.683], [2.273, 4.694, 3.22], [0.632, 8.608, 1.765], [2.545, 10.117, 8.585], [10.5, 0.26, 3.18]]}}, "run_times": ["melt and quench on the learned potential PET-MAD-S 1.6, 6 runs (100 atoms): 4,687 to 4,947 s each on 4 vCPUs (AMD EPYC).", "r²SCAN+rVV10 relaxation in VASP, 6 runs (100 atoms): 198 to 355 s each on 16 vCPUs (AMD EPYC, Intel Xeon).", "r²SCAN response to a field in VASP, 4 runs (100 atoms): 458 to 1,205 s each on 16 vCPUs (AMD EPYC, Intel Xeon).", "r²SCAN+rVV10 force constants in VASP, 4 runs (100 atoms): 346 to 596 s each on 16 vCPUs (AMD EPYC, Intel Xeon).", "r²SCAN+rVV10 elastic constants in VASP, 6 runs (100 atoms): 401 to 882 s each on 16 vCPUs (AMD EPYC, Intel Xeon).", "HSE06 levels in VASP, 4 runs (100 atoms): 88 to 197 s each on 16 vCPUs (AMD EPYC, Intel Xeon).", "r²SCAN optical spectrum in VASP, 4 runs (100 atoms): 349 to 568 s each on 16 vCPUs (AMD EPYC, Intel Xeon)."]}